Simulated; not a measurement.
{"formula": "PtGe2", "space_group": "Pnnm", "property": "dilute substitutional solute", "of": {"solute": "Cu"}, "method": {"name": "r²SCAN supercell, relaxed in a fixed cell and corrected for its strain", "program": "dft", "known_error": "In pure non-magnetic metals, plain r²SCAN missed 22 measured heats of solution by 0.13 eV on average and up to 0.5, 32 changes of volume by 0.6 Å³ and up to 3.8, with transition metals' the worst, and 18 bindings with a vacancy by 0.07 eV and up to 0.2, and all three heats at saturation were 0.3 to 0.7 eV too high; no compound was checked."}, "notes": ["One atom of Cu took the place of one of Pt or Ge in a supercell of 48 atoms that repeats every 10.3 Å, and the atoms were relaxed in the fixed cell. Each of two unlike sites was calculated.", "The values leave out spin–orbit coupling."], "caution": "The crystal's structure or ground state is in some doubt; see the notes after the results.", "values": {"replaces": "Pt", "heat_of_solution_from_its_element_eV": 0.44, "chemical_potential_of_the_replaced_atom_for_that_heat_from_its_element_eV": -1.02, "heat_of_solution_at_saturation_eV": 0.44, "change_of_volume_Å3_per_solute_atom": -2.8}, "structure": {"cell": {"a": 5.763, "b": 6.227, "c": 2.962}, "sites": [["Pt", "2a", 0, 0, 0], ["Ge", "4g", 0.168, 0.3732, 0]], "relaxed_in": "r²SCAN", "starting_structure": "a measured one from the Crystallography Open Database"}, "ground_state": {"method": "r²SCAN", "program": "dft", "energy_above_hull_meV_per_atom": 16, "magnetic_order": "none"}, "notes_on_the_results": {"notes": ["Its heat of solution on Pt is 0.44 eV, counted from fcc Cu (space group Fm-3m). That is for the growth of the host that favours the solute most, with a chemical potential, counted from the element at 0 K, of −1.02 eV for Pt, in equilibrium with elemental Ge and solid Pt₂Ge₃ from the Materials Project. The heat would be 1.25 eV on Ge, in the growth that favours each. None of the compounds of Cu that were calculated would form first in that growth, so the heat at saturation is the same. The higher the heat at saturation, the less dissolves.", "With the Cu on Pt, relaxing moves the nearest atoms: 6 Ge by 0.04 Å inwards on average; 2 Pt by under 0.01 Å. The Cu stays on the site, and as nearest neighbours has 6 Ge at 2.50 Å and 2 Pt at 2.96 Å. By the cell's stress and the host's bulk modulus, each atom of Cu would shrink the crystal by 2.8 Å³, or 16% of a mean atom's volume. The Cu has next to no moment.", "On Ge the Cu would change the volume by −1.1 Å³, and has 3 Ge at 2.44 to 2.77 Å and 3 Pt at 2.61 to 2.66 Å.", "No site between the atoms was calculated. Each cell was relaxed again after the Cu had been pushed 0.3 Å off its place, so that no symmetry could hold it. That gained no more than 0.02 eV. A lower form may still have been missed. Zero-point motion and the entropy of vibrations are left out.", "The remaining notes are on the crystal's structure and ground state.", "Learned potentials relaxed some other structures of this formula and put them higher, and DFT didn't calculate them, so one may still be lower."]}, "run_times": {"this_property": ["Choice of a supercell: 3 s on 16 vCPUs (AMD EPYC).", "r²SCAN single point (6 atoms, 1,536 k-points): 19 s on 4 vCPUs (AMD EPYC).", "r²SCAN single point, 2 runs (6 atoms, 1,536 k-points): 28 s each on 4 vCPUs (AMD EPYC).", "r²SCAN single point, 4 runs (48 atoms): from 32 s (3×3×3 k-mesh, spin-polarised) to 2.3 min (192 k-points) on 16 vCPUs (AMD EPYC), summing to 5.2 min.", "r²SCAN relaxation in a fixed cell, 6 runs (48 atoms, 3×3×3 k-mesh): from 27 s (4 steps) to 1.8 min (6 steps) on 16 vCPUs, summing to 6.0 min.", "Together these used 3.1 vCPU-hours.", "Its runs, timed or not, include those on the perfect crystal, but not any shared ones behind its elements' energies and its competing phases."]}}